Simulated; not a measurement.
{"film": "amorphous In–Zn oxide (In:Zn = 1:3)", "defect": "one N in place of an O", "series": "N atoms in place of O in amorphous In–Zn oxide (In:Zn = 1:3), from site to site", "method": "Plane-wave PAW DFT in our DFT code, at the one k-point (¼, ¼, ¼) and at the film's own fixed lattice. r²SCAN found the structures, with the middle of a smooth cutoff at 330 eV in the searches and then at 540 eV. HSE06, DD-PBE0 and HISS are single points at those structures, at 510 eV. DD-PBE0 has 1/ε∞ = 0.252 of exact exchange, by the film's calculated ε∞, and HISS is a double range-separated hybrid. An even number of electrons was relaxed without spin, and then tested for a lower magnetic state in r²SCAN, but not in the hybrids. \"HSE06, relaxed\" is no single point, but has each structure converged again in HSE06. At each charge DFT relaxed starting structures about the site. Where a first round of those gave a form of the wanted sort, with an even number of electrons, a learned potential proposed more. The lowest form of that sort was taken, which needn't be the lowest in the cell. Where hops were searched, it then settled, step by step, into any lower minimum that it reaches with its charge kept, either over less than 0.2 eV or, if that minimum is no hop away, by a way no higher than its lowest hop. The film wasn't annealed about it. At −1 it's the ion N³⁻ at the chosen O's site, or within 2.5 Å of it. At 0 that N has one hole, and at +1 it's bonded to a neighbouring O, wherever the two then lie. A lone N with two holes, or one that is bonded to several O, wasn't searched. A single hole counts as trapped if two atoms have at least 0.45 of its spin in r²SCAN, by Hirshfeld's moments. r²SCAN tends to spread a hole, and to distort the film too little about it. It may find none where a hybrid would, and the hybrids' single points may bind one too weakly. That, or a missed form, would make the correlation energy U too low. A formation energy has the Fermi level at the same method's conduction edge, counts N from ½N₂ and O from ½O₂ at rest, and has Kumagai and Oba's correction for a charge's images. A level (q/q′) is the Fermi level at which those charges' lowest forms tie. Unless they say otherwise, levels are counted from the same method's conduction edge in the perfect cell, with its atoms at rest, so a positive one is in the band. The valence edge is that cell's highest filled level, and a level under it means that the holes would rather be in the band. Two charges' forms may lie at different places, and what is calculated from both then includes the energy of that move. The edges are from a 2×2×2 mesh through Γ. Electrons that spread over more than a quarter of the atoms are the band's, and give no value. Atoms' charges and spins, lengths and harmonic wavenumbers are r²SCAN's, the last with all but the defect's own atoms held. A free energy adds the ideal gases, those atoms' modes and an O₂'s spin states, less the chosen O's three modes for each O of the film that those atoms include or replace, and no other change in the film's vibrations or edges. To see whether the glass itself had relaxed, each of r²SCAN's forms was undone and relaxed, which can miss a gain. A form one hop away wasn't, and may include one. It's the end of a hop that was recorded, and others may end lower. In, Ga and Zn count as bonded to O, F or N within 2.65, 2.35 and 2.5 Å, and to Cl within 0.35 more. Two anions are bonded within 2.1 Å, or 2.3 with Cl. A metal's count of O leaves out an added O₂. Its bond to O is broken or made if it passes that length by 0.15 Å on both sides. Coordinates are in Å from the middle of the defect's anions, or from the O that has most of a lone hole, as are a form's distances to the chosen site and to other forms. The film's change leaves out any atom that is added or taken out, with its bonds.", "film's_making": "The film is modelled by 7 cubic, periodic and stoichiometric cells of 153 atoms, with no surface and no hydrogen of their own. A learned potential cooled each from a melt, at 30 K/ps from 1,900 to 700 K, at no pressure. Most compositions were cooled more slowly, but those like this one then tend to crystallise. 3 more of this film's cells were dropped for beginning to crystallise. r²SCAN relaxed the cells to zero pressure, though a cube keeps a shear stress of about 1 GPa, and aged them: it put a vacancy (neutral, and +2) or a proton at each O, or a hydride beside each metal atom, relaxed, undid that and relaxed again, and kept any form that was over 0.04 eV lower with no O–O or metal–metal bond. A wider search can still find lower ones. A sputtered or ALD film isn't made so, and its structure may differ.", "known_errors": "At 30 sites of ten such defects in three compositions, r²SCAN's search was repeated with up to twice the starts and other random shakes. Of their 55 forms, 51 kept their energy within 0.05 eV. The other four differed by 0.3 to 0.5 eV (20 to 35% of r²SCAN's mean gap), two each way, so a search can miss a lower form. In cells four times as large, relaxed again in r²SCAN at the lower cutoff and with no new search, 55 formation energies moved by 0.13 eV, and 39 levels by 0.12 (root mean squares; both about 9% of that gap). Those of charged added O, of two holes and of two trapped electrons moved by up to 0.5. At the same structures, 16 r²SCAN levels differed in VASP by 0.04 eV, and 47 formation energies by 0.08 (root mean squares; 3 and 6% of that gap). From each method's conduction edge, 27 two-electron levels of added O, and of N, F or Cl in an O's place, lay on average 0.60 eV higher in r²SCAN than in the RPA with G₀W₀'s edge, and 0.42 higher in HSE06 (20 and 14% of G₀W₀'s gap). DD-PBE0's and HISS's differed from the RPA's by 2 and 4% of it (root mean squares).", "lab_check": "No energy or level of this defect in an amorphous film was compared with a measurement, so those and their trends with composition are unchecked. In crystals, the enthalpies of making Zn₃N₂, GaN and InN from their metals' oxides and N₂, with O₂ given off, were compared with measured ones, at 298 K and with r²SCAN's harmonic modes. HSE06's were 8% too low (0.39 eV for each N; a root mean square), which misses our bar of 0.2 eV, DD-PBE0's 8%, r²SCAN's 6% and HISS's 3%. HSE06's changes between metals were off by 22% of the measured changes, within our bar of 50%. In crystalline ZnO, the (0/−1) level's depth under the conduction edge was compared with a measured optical threshold. HSE06's was 45% too shallow (0.95 eV), which misses our bar of 0.3 eV, r²SCAN's 72%, DD-PBE0's 30% and HISS's 27%, though a threshold can overstate a level's depth. There HSE06 puts most of the neutral form's hole on N, as is observed. The level's change between oxides is unchecked. HSE06's gap of amorphous InGaZnO₄ is 21% under measured ones, and DD-PBE0's and HISS's are 8 to 9% over.", "cell": {"atoms": "In18 Zn54 O81", "side_Å": 12.39, "film's_density_g/cm³": 6.03}, "site": "cell 3, site 77 (In2Zn2), an O that was chosen at random, apart from its cell's others", "that_O_in_the_perfect_film": {"its_metals_(and_how_many_O_each_has)": "Zn at 1.92 Å (4 O), Zn at 2.15 Å (5 O), In at 2.17 Å (5 O), In at 2.43 Å (6 O)", "Bader_charge_e": -1.28, "electron's_potential_energy_over_the_mean_at_O_eV": 0.11, "atoms_within_3.5_Å_of_it_xyz": "O 0.00 0.00 0.00; Zn -0.23 -0.65 1.79; Zn -2.07 -0.58 -0.14; In 1.43 -1.32 -0.94; In 1.85 1.26 0.93; Zn -0.82 2.44 -0.18; O -2.41 1.43 0.17; O 0.86 0.69 2.67; O 2.73 -0.72 0.63; O 1.23 0.01 -2.62; O -1.96 -1.06 -2.12; Zn -0.68 0.07 -3.09; O 0.33 -3.05 -0.90; O 0.71 3.01 1.05; O 0.53 -2.35 2.30; O -2.11 -2.60 0.29; Zn -0.42 -3.31 0.95; O 0.27 3.04 -1.70"}, "cell's_gap_eV": {"r²SCAN": 0.96, "HSE06": 2.08, "DD-PBE0": 2.78, "HISS": 2.95, "HSE06, relaxed": 2.13}, "calculated_static_permittivity_in_the_correction": 13.3, "charges": [{"charge": "+1", "starting_structures": "33", "it_is": "N bonded to an O", "bonds": ["O–N at 1.555 Å"], "its_anions": [{"atom": "O", "its_metals_(and_how_many_O_each_has)": "Zn at 2.01 Å (4 O), Zn at 2.17 Å (4 O), In at 2.20 Å (5 O)", "Bader_charge_e": -0.92}, {"atom": "N", "its_metals_(and_how_many_O_each_has)": "Zn at 1.96 Å (3 O), Zn at 2.00 Å (3 O), Zn at 2.02 Å (4 O)", "Bader_charge_e": -0.86}], "from_the_chosen_site_Å": 2.2, "film's_change": {"furthest_move": "Zn by 0.63 Å", "move_over_0.5_Å": "2 Zn and 2 O", "bonds_broken": "3 Zn–O", "bonds_made": "1 In–O and 1 Zn–O"}, "atoms_within_3.5_Å_xyz": "O -0.60 0.46 0.18; N 0.60 -0.46 -0.18; Zn 1.25 1.44 -0.42; Zn -0.41 -2.11 -0.50; Zn 1.35 -1.46 1.37; Zn -1.27 1.20 1.93; In -2.68 0.19 -0.48; O -2.22 -1.70 0.36; O 0.34 3.20 0.25; O -2.62 2.00 0.69; O 0.27 1.58 2.98; O 0.04 -1.71 2.93; O -0.19 -2.31 -2.54; Zn 1.22 -0.99 -3.06; Zn -1.46 3.15 -0.43", "its_own_atoms'_wavenumbers_cm⁻¹": [729, 559, 465, 389, 304, 269], "highest_filled_Kohn–Sham_level,_where_it's_over_the_valence_edge_and_lies_at_the_defect,_from_the_conduction_edge_eV": {"r²SCAN": -0.79, "HSE06": -1.76, "DD-PBE0": -2.47, "HISS": -2.63, "HSE06, relaxed": -1.65}, "formation_energy_eV": {"r²SCAN": 5.23, "HSE06": 5.43, "DD-PBE0": 5.76, "HISS": 6.04, "HSE06, relaxed": 5.44}, "of_which_the_images'_correction_in_r²SCAN_eV": 0.07, "to_add_for_a_free_energy_eV": {"against": "1 bar of N₂ and 0.2 bar of O₂", "100 °C": -0.05}}, {"charge": "0", "starting_structures": "9, of which 1 shared their charge with a band, or had no bond to hold it", "its_anions": [{"atom": "N", "its_metals_(and_how_many_O_each_has)": "Zn at 1.94 Å (3 O), Zn at 2.10 Å (3 O), In at 2.28 Å (4 O), In at 2.31 Å (5 O)", "Bader_charge_e": -1.21, "spin": 0.6}], "atoms_with_at_least_0.1_of_the_hole's_spin": [{"atom": "N", "its_metals_(and_how_many_O_each_has)": "Zn at 1.94 Å (3 O), Zn at 2.10 Å (3 O), In at 2.28 Å (4 O), In at 2.31 Å (5 O)", "Bader_charge_e": -1.21, "spin": 0.6, "is_the_defect's_own_atom": true}, {"atom": "O", "its_metals_(and_how_many_O_each_has)": "Zn at 1.96 Å (3 O), Zn at 2.01 Å (4 O), In at 2.10 Å (5 O), In at 2.15 Å (6 O)", "Bader_charge_e": -1.24, "spin": 0.14, "from_the_first_Å": 2.68, "is_the_defect's_own_atom": false}], "from_the_chosen_site_Å": 0.32, "film's_change": {"furthest_move": "O by 1.06 Å", "move_over_0.5_Å": "1 O", "bonds_broken": "1 Zn–O", "bonds_made": "1 In–O"}, "atoms_within_3.5_Å_xyz": "N 0.00 0.00 0.00; Zn -0.43 -0.89 1.67; Zn -0.92 1.85 -0.37; In 1.36 -1.56 -0.96; In 1.86 1.03 0.91; Zn -2.35 -0.96 -0.14; O 0.70 0.44 2.55; O -2.60 1.07 0.09; O 1.11 -0.28 -2.67; O 2.65 -1.07 0.67; O 0.22 2.74 -1.64; O -2.07 -1.32 -2.13; Zn -0.78 -0.25 -3.18; O 0.39 -2.57 2.19; O 0.21 -3.28 -0.96; O 2.76 2.00 -0.72", "formation_energy_eV": {"r²SCAN": 4.61, "HSE06": 4.88, "DD-PBE0": 4.89, "HISS": 5.21, "HSE06, relaxed": 4.87}}, {"charge": "−1", "starting_structures": "24", "it_is": "a nitride ion", "its_anions": [{"atom": "N", "its_metals_(and_how_many_O_each_has)": "Zn at 1.94 Å (3 O), Zn at 1.99 Å (2 O), In at 2.19 Å (4 O), Zn at 2.21 Å (4 O), In at 2.37 Å (5 O)", "Bader_charge_e": -1.52}], "from_the_chosen_site_Å": 0.17, "film's_change": {"furthest_move": "O by 1.03 Å", "move_over_0.5_Å": "1 O and 1 Zn", "bonds_broken": "1 Zn–O", "bonds_made": "1 In–O"}, "atoms_within_3.5_Å_xyz": "N 0.00 0.00 0.00; Zn -0.27 -0.75 1.77; Zn -0.75 1.78 -0.45; In 1.40 -1.41 -0.91; Zn -2.07 -0.78 -0.11; In 1.86 1.09 0.98; O -2.50 1.32 0.14; O 0.86 0.55 2.73; O 1.25 -0.14 -2.69; O 2.75 -0.98 0.72; O -1.99 -1.22 -2.11; Zn -0.67 -0.14 -3.09; O 0.32 2.88 -1.58; O 0.33 -3.19 -0.90; O 0.51 -2.46 2.29", "its_own_atoms'_wavenumbers_cm⁻¹": [589, 542, 349], "highest_filled_Kohn–Sham_level,_where_it's_over_the_valence_edge_and_lies_at_the_defect,_from_the_conduction_edge_eV": {"r²SCAN": -0.7, "HSE06": -1.65, "DD-PBE0": -2.35, "HISS": -2.44, "HSE06, relaxed": -1.69}, "formation_energy_eV": {"r²SCAN": 4.04, "HSE06": 3.91, "DD-PBE0": 3.61, "HISS": 3.88, "HSE06, relaxed": 3.88}, "of_which_the_images'_correction_in_r²SCAN_eV": 0.08, "to_add_for_a_free_energy_eV": {"against": "1 bar of N₂ and 0.2 bar of O₂", "100 °C": -0.05}}], "between_the_charges'_forms_in_r²SCAN_Å": {"+1 and 0": 2.1, "+1 and −1": 2.1, "0 and −1": 0.2}, "levels_from_the_conduction_edge_eV": {"(+1/−1)": {"r²SCAN": -0.59, "HSE06": -0.76, "DD-PBE0": -1.07, "HISS": -1.08, "HSE06, relaxed": -0.78}, "(+1/0)": {"r²SCAN": -0.62, "HSE06": -0.55, "DD-PBE0": -0.87, "HISS": -0.83, "HSE06, relaxed": -0.57}, "(0/−1)": {"r²SCAN": -0.57, "HSE06": -0.97, "DD-PBE0": -1.28, "HISS": -1.33, "HSE06, relaxed": -0.99}}, "those_levels_over_the_valence_edge_eV": {"(+1/−1)": {"r²SCAN": 0.37, "HSE06": 1.32, "DD-PBE0": 1.71, "HISS": 1.87, "HSE06, relaxed": 1.35}, "(+1/0)": {"r²SCAN": 0.34, "HSE06": 1.52, "DD-PBE0": 1.92, "HISS": 2.12, "HSE06, relaxed": 1.56}, "(0/−1)": {"r²SCAN": 0.4, "HSE06": 1.11, "DD-PBE0": 1.5, "HISS": 1.62, "HSE06, relaxed": 1.14}}, "correlation_energy_U,_the_second_electron's_level_less_the_first's_eV": {"r²SCAN": 0.05, "HSE06": -0.42, "DD-PBE0": -0.41, "HISS": -0.5, "HSE06, relaxed": -0.42}, "stablest_of_these_charges_at_the_conduction_edge,_before_any_hop": {"r²SCAN": "−1", "HSE06": "−1", "DD-PBE0": "−1", "HISS": "−1", "HSE06, relaxed": "−1"}, "those_methods_agree_on_it": true, "formation_energy_of_this_site's_bare_vacancy,_before_any_settling_elsewhere,_by_charge_eV": {"+2": {"r²SCAN": 2.88, "HSE06": 3.07, "DD-PBE0": 3.71, "HISS": 4.08, "HSE06, relaxed": 3.11}, "0": {"r²SCAN": 3.41, "HSE06": 3.2, "DD-PBE0": 3.23, "HISS": 3.64, "HSE06, relaxed": 3.2}}, "energy_of_filling_it_from_½N₂,_with_electrons_at_the_conduction_edge_eV": {"from charge 0 to −1": {"r²SCAN": 0.63, "HSE06": 0.71, "DD-PBE0": 0.38, "HISS": 0.24, "HSE06, relaxed": 0.68}, "from charge +2 to −1": {"r²SCAN": 1.16, "HSE06": 0.83, "DD-PBE0": -0.1, "HISS": -0.19, "HSE06, relaxed": 0.77}}, "notes": ["At charge 0, the film doesn't go back once the defect is undone, but in r²SCAN stays 0.09 eV over where it began.", "At charge −1, the film doesn't go back once the defect is undone, but in r²SCAN stays 0.09 eV over where it began."], "note_on_the_runs": "A run of rough relaxations has up to four, with the time of all and the steps of the longest.", "run_times": ["rough r²SCAN relaxations of a search, in our DFT code, 46 runs (153 atoms): 73 to 2,011 s each on 4 vCPUs (AMD EPYC, Intel Xeon).", "relaxations with a learned potential, and not DFT, 2 runs (153 atoms): 5 to 6 s each on one shared H100.", "r²SCAN relaxation and single point, in our DFT code, 5 runs (153 atoms): 140 to 362 s each on 8 vCPUs (AMD EPYC, Intel Xeon).", "single points in HSE06, DD-PBE0, HISS, with the search for lower states, in our DFT code, 2 runs (153 atoms): 39 to 46 s each on one H100.", "HSE06 relaxation and single point, in our DFT code, 2 runs (153 atoms): 21 s each on one H100.", "r²SCAN force constants by finite differences, in our DFT code, 3 runs (153 atoms): 171 to 331 s each on 8 vCPUs (AMD EPYC).", "single points in HSE06, DD-PBE0, HISS, with the search for lower states, in our DFT code (153 atoms): 2,892 s on 16 vCPUs (AMD EPYC).", "HSE06 relaxation and single point, in our DFT code (153 atoms): 1,477 s on 16 vCPUs (AMD EPYC).", "the molecule N₂ in each method, with its modes, in our DFT code (2 atoms): 166 s on 8 vCPUs (AMD EPYC).", "the molecule O₂ in each method, in our DFT code (2 atoms): 72 s on one H200.", "rough r²SCAN relaxations of a search, in our DFT code (153 atoms): 44 s on 8 vCPUs (AMD EPYC).", "r²SCAN relaxation and single point, in our DFT code (153 atoms): 11 s on one H200.", "single points in HSE06, DD-PBE0, HISS, with the search for lower states, in our DFT code (153 atoms): 33 s on one H200.", "HSE06 relaxation and single point, in our DFT code (153 atoms): 17 s on one H200.", "single points in r²SCAN, HSE06, DD-PBE0, HISS, with the search for lower states, in our DFT code (153 atoms): 92 s on one H200.", "single points in HSE06, with the search for lower states, in our DFT code (153 atoms): 29 s on one H200."]}